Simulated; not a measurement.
{"formula": "KLiPbF4", "space_group": "P2_1/m", "property": "effective masses", "method": {"name": "r²SCAN without spin–orbit coupling or phonons, as the bare bands' conductivity masses, averaged over each edge's carriers at 300 K", "program": "The DFT code and BoltzTraP2 26.3.1"}, "notes": ["A carrier's mass is the harmonic mean over directions.", "The distance to the next band is the least at one k-point, among the states within 0.1 eV of the edge.", "Spin–orbit coupling on its heavy atoms can change the masses markedly.", "Coordinates of k are in the reciprocal axes of the conventional cell.", "The remaining notes are on the crystal's structure and ground state.", "Without spin–orbit coupling, the gap in r²SCAN of a halide of Tl or Pb is typically about 10% too narrow.", "With spin–orbit coupling a gap in r²SCAN is usually too narrow, so it needn't be nearer the real one than the gap without."], "caution": "Some of these results are doubtful; see the notes after them.", "structure": {"cell": {"a": 5.818, "b": 5.633, "c": 7.275, "beta": 108.86}, "sites": [["K", "2e", 0.2147, 0.25, 0.4354], ["Li", "2e", 0.7315, 0.25, 0.797], ["Pb", "2e", 0.2791, 0.25, 0.9548], ["F", "2e", 0.9255, 0.25, 0.0579], ["F", "2e", 0.9344, 0.25, 0.6557], ["F", "4f", 0.476, 0.5046, 0.2308]], "relaxed_in": "r²SCAN", "starting_structure": "a calculated one from the Alexandria database"}, "values": {"electron_mass_mₑ": 1.1, "electron_masses_by_direction_mₑ": {"along b": 0.66, "along a": 0.82, "normal to the ab plane": 36}, "electron_density_of_states_mass_mₑ": 3.2, "effective_density_of_conduction_states_at_300_K_per_cm3": 1.4e+20, "conduction_bottom_at": "near k = (0.5, 0.35, −0.01)", "distance_to_the_next_conduction_band_eV": 0.1, "hole_mass_mₑ": 8.7, "hole_masses_by_direction_mₑ": {"along b": 5.0, "at 5° from the normal to the bc plane": 9.0, "at 5° from c": 33}, "hole_density_of_states_mass_mₑ": 16, "effective_density_of_valence_states_at_300_K_per_cm3": 1.7e+21, "valence_top_at": "zone-boundary point k = (0.5, 0.5, 0)", "distance_to_the_next_valence_band_eV": 0.0}, "ground_state": {"method": "r²SCAN", "program": "dft", "energy_above_hull_meV_per_atom": 62, "magnetic_order": "none"}, "notes_on_the_results": {"notes": ["Two bands meet at the valence top, to within 5 meV."], "on_the_method": {"known_error": "We have no test on bands as narrow as its holes', whose masses depend strongly on the functional, and whose real carriers often hop as small polarons."}}, "run_times": {"this_property": ["r²SCAN single point with band energies, 5 runs (14 atoms, 40 k-points): from 13 s (bands at 278 k-points) to 22 s (bands at 320 k-points) on 16 vCPUs (Intel Xeon), summing to 85 s.", "r²SCAN single point with band energies (14 atoms, 40 k-points, bands at 2 k-points): 17 s on 4 vCPUs (Intel Xeon).", "BoltzTraP2, band interpolation and Boltzmann transport (14 atoms, 4 bands, 586 irreducible k-points): 6 s on 4 vCPUs (AMD EPYC).", "Together these used 24 vCPU-minutes."]}}